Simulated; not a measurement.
{"formula": "Al2C", "space_group": "P-3m1", "property": "optical response and colour of a metal", "method": {"name": "r²SCAN", "program": "dft", "known_error": "In our tests on 21 metals, its reflectance near 633 nm missed the measured one by 4 percentage points in the median, but by 19 to 28 in copper, TiN and AuAl₂, and in an earlier test by 38 in VN."}, "notes": ["The spectrum is that of independent particles, without local fields or spin–orbit coupling. The free electrons' damping isn't calculated, but taken as 0.1 eV. The transitions between bands are smeared by 0.1 eV, and their lifetimes, which would smooth peaks and dips, are left out.", "A reflectance is a flat surface's at normal incidence, and the colour is that of its mirror reflection in daylight. They and ε are means over polarisations. The film is free-standing and has that mean ε, and the sunlight is AM1.5G. The sphere is far smaller than the wavelength, and a value for a range is a mean over photon energy.", "The lowest plasmon is taken as the first energy at which ε₁ rises through zero with an ε₂ under 2, or under 5 if that zero is sharp."], "structure": {"cell": {"a": 3.076, "c": 4.482}, "sites": [["Al", "2d", "1/3", "2/3", 0.2312], ["C", "1a", 0, 0, 0]], "relaxed_in": "r²SCAN", "starting_structure": "a calculated one from the Open Quantum Materials Database"}, "values": {"unscreened_plasma_energy_of_free_electrons_eV": 4.38, "least_unscreened_plasma_energy_over_polarisations_eV": 4.25, "polarisation_of_plasmon_and_onset": "none, as they are those of the mean ε", "lowest_plasmon_eV": null, "interband_onset_eV": null, "reflectance_percent": {"450 nm": 43, "550 nm": 41, "633 nm": 40, "650 nm": 40}, "permittivity_at_633_nm": {"ε1": 7.4, "ε2": 12}, "interband_ε2": {"0.5 eV": 3.2, "0.75 eV": 13, "1 eV": 10, "1.25 eV": 9.0, "1.5 eV": 9.2, "2 eV": 12, "3 eV": 12, "5 eV": 8.2}, "colour_CIELAB": {"L*": 70, "a*": 0, "b*": -2, "C*": 2}, "sunlight_absorbed_by_an_opaque_piece_percent": 55, "daylight_through_a_10_nm_film_percent": 34, "width_of_hyperbolic_range_eV": 0.0, "absorption_of_a_small_sphere_in_water_um2_per_um3": {"400 to 700 nm": 13, "700 to 1350 nm": 9.2}, "mean_interband_ε2_from_800_to_2500_nm": 9.8}, "ground_state": {"method": "r²SCAN", "program": "dft", "energy_above_hull_meV_per_atom": 118, "magnetic_order": "none"}, "notes_on_the_results": {"notes": ["The free electrons' plasma energy is 4.38 eV (4.2 across c and 4.6 along c). The mean ε₁ first rises through zero at 1.16 eV, but with an ε₂ of 10 that is too damped to count as a plasmon. The mean ε has no plasmon up to 16 eV.", "Up to 8 eV, the mean ε₂ of the transitions between bands has local peaks of 13 at 0.8 eV and 13 at 2.6 eV. It is already over 1 at 0.3 eV, the lowest energy that is looked at, so no onset is given.", "At 633 nm, depending on the polarisation, it reflects 42% across c and 36% along c, a contrast of 6 points.", "Between 0.5 and 5 eV, a small sphere of it in water absorbs with its most prominent peak at 4.16 eV, where its cross-section for each volume is 50 μm² per μm³ and ε is −0.71 + 5.8i for the polarisation that absorbs most. The sphere's plasmon needs ε₁ near −3.5 and a small ε₂.", "From 5.25 eV to 7.65 eV, ε₁ is negative for one polarisation and positive for another, and that is the widest of several such stretches. But to count as hyperbolic it has to be larger in size than ε₂ in both, and no such range is 0.05 eV wide. Within that stretch it comes nearest at 6.59 eV, where ε is 6.3 + 8.0i across c and −4.6 + 5.9i along c."]}, "run_times": {"this_property": ["r²SCAN single point with independent-particle optics (3 atoms, 1,920 k-points, 19 bands, k·p interpolation between the k-points): 20 s on 4 vCPUs (AMD EPYC)."]}}